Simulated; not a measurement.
{"formula": "C24H42As2Br2Pd", "space_group": "P-1", "property": "orbital make-up of the electronic states", "method": {"name": "r²SCAN+rVV10, with Löwdin's projections of the states", "program": "our DFT code", "known_error": "In our tests on 61 crystals, our DFT code and VASP agreed within 0.05 eV on a centre and 1 point on a share nine times in ten, but another choice of orbitals often changes a share by 10 to 60% of itself, and typically moves a centre by 0.1 eV, or by 0.3 for an early metal's d and 0.7 for a metal's p."}, "notes": ["Our DFT code projects the states on free atoms' orbitals, made orthogonal by Löwdin's method, and our own script averages over energy, so counts and shares are approximate.", "A shell's centre is the mean energy of the middle 80% of its filled states, over all its element's atoms, and its marks are the means around their 10% and 90% points. Its count includes its share of the bonds, so a formally empty shell has one too.", "Energies are from the valence-band top, and states are counted down to −12 eV, or −17 for C 2p, As 4s, As 4p and Br 4p. A shell may have gaps between its marks, so its centre is a mean and needn't be a level. Weight in a distant band can pull a mark far out, and the centre too.", "The shares of the highest filled and the lowest empty state are means over any states that are degenerate with them. Those within 0.3 eV can differ, since a flatter band nearby can outweigh that state.", "The rest of the states lies in shells that aren't named, such as most elements' outer s, or in no orbital, as between the atoms. Most metals' empty p shells aren't projected on, so their neighbours' counts and shares take in part of that weight.", "These states are calculated without spin–orbit coupling, which would split Br 4p.", "The remaining notes are on the crystal's structure and ground state.", "In a crystal of molecules, the gap in r²SCAN+rVV10 was typically 35 to 45% narrower than by G₀W₀ in our tests."], "values": {"filled_shells": {"Pd 4d": {"electrons_per_atom": 9.1, "centre_eV": -1.7, "lower_mark_eV": -3.8, "upper_mark_eV": -0.2}, "C 2p": {"electrons_per_atom": 3.3, "centre_eV": null, "lower_mark_eV": null, "upper_mark_eV": -1.3}, "As 4s": {"electrons_per_atom": 1.4, "centre_eV": -10.68, "lower_mark_eV": -14.9, "upper_mark_eV": -4.5}, "As 4p": {"electrons_per_atom": 2.8, "centre_eV": null, "lower_mark_eV": null, "upper_mark_eV": -0.4}, "H 1s": {"electrons_per_atom": 0.6, "centre_eV": -4.97, "lower_mark_eV": -7.8, "upper_mark_eV": -2.8}, "Br 4p": {"electrons_per_atom": 5.5, "centre_eV": -1.53, "lower_mark_eV": -3.5, "upper_mark_eV": -0.2}}, "shares_within_0.3_eV_of_the_valence_band_top_percent": {"Br 4p": 38, "Pd 4d": 28, "C 2p": 23, "As 4p": 7, "H 1s": 2, "As 4s": 1, "the rest": 1}, "shares_within_0.3_eV_of_the_conduction_band_bottom_percent": {"Pd 4d": 32, "Br 4p": 27, "As 4p": 14, "C 2p": 11, "As 4s": 9, "H 1s": 2, "the rest": 6}, "shares_of_the_highest_filled_state_percent": {"Br 4p": 46, "Pd 4d": 32, "C 2p": 19, "As 4p": 1, "H 1s": 1, "the rest": 1}, "shares_of_the_lowest_empty_state_percent": {"Pd 4d": 32, "Br 4p": 25, "C 2p": 12, "As 4p": 12, "As 4s": 9, "H 1s": 3, "the rest": 7}}, "structure": {"cell": {"a": 8.825, "b": 9.1, "c": 9.295, "alpha": 110.09, "beta": 103.93, "gamma": 95.47}, "sites": [["Pd", "1a", 0, 0, 0], ["C", "2i", 0.0864, 0.7472, 0.6178], ["C", "2i", 0.1343, 0.1938, 0.7364], ["C", "2i", 0.1622, 0.4667, 0.1507], ["C", "2i", 0.2491, 0.8422, 0.6547], ["C", "2i", 0.2498, 0.4701, 0.7857], ["C", "2i", 0.2597, 0.3159, 0.7361], ["C", "2i", 0.2831, 0.3781, 0.2061], ["C", "2i", 0.3233, 0.8328, 0.5434], ["C", "2i", 0.3269, 0.9509, 0.825], ["C", "2i", 0.3247, 0.3822, 0.3554], ["C", "2i", 0.3567, 0.2829, 0.0849], ["C", "2i", 0.3944, 0.2581, 0.676], ["As", "2i", 0.1985, 0.1084, 0.9066], ["H", "2i", -0.0019, 0.824, 0.6337], ["H", "2i", 0.045, 0.6594, 0.4953], ["H", "2i", 0.0271, 0.2393, 0.7523], ["H", "2i", 0.0638, 0.3856, 0.0479], ["H", "2i", 0.0849, 0.6857, 0.7002], ["H", "2i", 0.101, 0.0878, 0.6253], ["H", "2i", 0.1118, 0.5275, 0.246], ["H", "2i", 0.1531, 0.512, 0.8306], ["H", "2i", 0.2145, 0.5556, 0.1125], ["H", "2i", 0.2697, 0.7541, 0.4193], ["H", "2i", 0.2722, 0.451, 0.4447], ["H", "2i", 0.3382, 0.558, 0.7807], ["H", "2i", 0.3491, 0.1634, 0.5566], ["H", "2i", 0.3346, 0.8863, 0.9056], ["H", "2i", 0.4132, 0.3174, 0.3923], ["H", "2i", 0.4406, 0.9042, 0.5741], ["H", "2i", 0.4096, 0.3554, 0.03], ["H", "2i", 0.4456, 0.0138, 0.8421], ["H", "2i", 0.4458, 0.226, 0.1372], ["H", "2i", 0.466, 0.2067, 0.7532], ["H", "2i", 0.473, 0.3549, 0.6707], ["Br", "2i", 0.2136, 0.9205, 0.1636]], "relaxed_in": "r²SCAN+rVV10", "starting_structure": "a measured one from the Crystallography Open Database"}, "ground_state": {"method": "r²SCAN+rVV10", "program": "our DFT code", "energy_above_hull_meV_per_atom": 127, "magnetic_order": "none"}, "notes_on_the_results": {"notes": ["Part of C 2p lies far down, among the s bands, which pull its lower mark down to −9.8 eV, and can pull its centre too, which comes out at −4.80 eV, so neither is given as a value.", "Part of As 4p lies far down, among the s bands, which pull its lower mark down to −10.4 eV, and can pull its centre too, which comes out at −3.66 eV, so neither is given as a value.", "The remaining notes are on the crystal's structure and ground state.", "Its volume ends 7% smaller than in the measured structure from which it began. The calculation leaves out thermal and zero-point expansion."]}, "run_times": {"this_property": ["Our DFT code, r²SCAN+rVV10 single point with density of states (71 atoms, 3×3×3 k-mesh, 7×7×7 k-mesh for the density of states): 2.2 min on 16 vCPUs (AMD EPYC)."]}}